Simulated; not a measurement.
{"material": "Si₀.₉₃₇₅Ge₀.₀₆₂₅/Si₀.₅Ge₀.₄₃₇₅Sn₀.₀₆₂₅ on Si(001)", "family": "junctions of silicon, germanium and tin", "design": {"substrate": "Si", "face": "001", "first": "Si0.9375Ge0.0625", "second": "Si0.5Ge0.4375Sn0.0625"}, "junction": "Si₀.₉₃₇₅Ge₀.₀₆₂₅/Si₀.₅Ge₀.₄₃₇₅Sn₀.₀₆₂₅ on Si(001)", "substrate": "Si", "face": "001", "method": "VASP. Each layer is strained to the substrate's lattice and relaxed in r²SCAN+rVV10. Its band edges are HSE06's, plus the shift that spin–orbit coupling gives the valence edge in r²SCAN. A superlattice of the two, relaxed in r²SCAN, lines them up. An alloy's conduction edge is the centre of its lowest unfolded valley. Its valence edge comes from the centre of its cell's three top levels, split again by the standard three-band formula, with its parents' calculated splitting under this strain and the cell's own strength of spin–orbit coupling.", "check_against_measurements": {"summary": "Against 19 measured junctions on (001), the barrier for holes missed by 0.10 eV on average, which passed narrowly. Most were measured by only one laboratory each, 17 have pure silicon as one side, and only three differ in tin, by up to 10%. The four barriers for electrons all join silicon to alloys with at most 35% germanium, so those in germanium-rich or tin alloys are unchecked, as are junctions of germanium with its tin alloys, the (110) face and the gaps.", "properties": {"barrier for holes": {"bar": "met", "least_change_taken_as_resolved": "0.2 eV"}, "barrier for electrons": {"bar": "missed, with only four measured junctions against the six needed, though those were 0.05 eV off on average", "least_change_taken_as_resolved": "0.2 eV"}}}, "limits": "The atoms are at rest and the interfaces abrupt. Each layer is taken as coherent and uniform, whether or not it could be grown so. This method's gaps are mostly too small, by up to about 0.3 eV in cubic III–V compounds, 0.5 in cubic II–VI ones and 0.9 in ZnO, so it can close a narrow gap that is really open. Against the centre of the top levels in cells of 256 atoms, in r²SCAN without spin–orbit coupling, an alloy's valence edge was mostly within 0.04 eV, but up to 0.12 too low in alloys of very unlike anions, whose highest, partly localised level lay up to 0.18 above it. The small cell also mixes the valleys, so the conduction edge can lie 0.3 eV above the cell's lowest level, and is then uncertain by about 0.1.", "definition": "A barrier is the step in energy that a carrier meets in passing from the first layer into the second, as the mean of the superlattice's two interfaces. For electrons it is the second layer's conduction edge less the first's, and for holes the first layer's valence edge less the second's.", "barriers_eV": {"HSE06": {"electrons": 0.115, "holes": -0.541}, "HSE06 with spin–orbit coupling": {"electrons": 0.115, "holes": -0.593}}, "alignment_as_calculated": "of type II, with electrons in the first layer and holes in the second, whose edges lie 0.48 eV apart, though its smaller barrier is near enough to zero for the method's error to change the type", "first_layer": {"material": "Si0.9375Ge0.0625", "cell": "one special quasirandom structure of 32 atoms", "unstrained_a_by_Vegards_law_A": 5.445, "mean_strain_in_plane_percent": -0.24, "strain_along_growth_axis_percent": 0.15, "mean_tensile_stress_in_plane_GPa": -0.4, "mean_bond_lengths_A": {"Si–Ge": 2.383, "Si–Si": 2.351}, "band_gap_eV": {"HSE06": 1.095, "HSE06 with spin–orbit coupling": 1.073}, "HSE06_valleys_above_conduction_edge_eV": {"Δ": [0.0, 0.0, 0.03], "X": [0.13, 0.11, 0.15], "L": [1.04, 1.04, 1.04, 1.04], "Γ": [2.16]}, "splitting_of_top_two_valence_bands_from_its_parents_under_this_strain_eV": 0.018, "small_cells_own_highest_level_above_the_valence_edge_eV": -0.0, "structure_before_relaxing": {"cell_A": [[7.682, 0.0, 0.0], [0.0, 7.682, 0.0], [0.0, 0.0, 10.914]], "symbols": ["Si", "Si", "Si", "Si", "Si", "Si", "Si", "Si", "Si", "Si", "Si", "Si", "Si", "Si", "Si", "Si", "Si", "Si", "Si", "Si", "Si", "Ge", "Si", "Si", "Si", "Si", "Si", "Si", "Si", "Si", "Si", "Ge"], "positions_A": [[0.0, 0.0, 0.682], [1.92, 0.0, 2.046], [1.92, 1.92, 3.411], [0.0, 1.92, 4.775], [0.0, 0.0, 6.139], [1.92, 0.0, 7.504], [1.92, 1.92, 8.868], [0.0, 1.92, 10.232], [0.0, 3.841, 0.682], [1.92, 3.841, 2.046], [1.92, 5.762, 3.411], [0.0, 5.762, 4.775], [0.0, 3.841, 6.139], [1.92, 3.841, 7.504], [1.92, 5.762, 8.868], [0.0, 5.762, 10.232], [3.841, 0.0, 0.682], [5.762, 0.0, 2.046], [5.762, 1.92, 3.411], [3.841, 1.92, 4.775], [3.841, 0.0, 6.139], [5.762, 0.0, 7.504], [5.762, 1.92, 8.868], [3.841, 1.92, 10.232], [3.841, 3.841, 0.682], [5.762, 3.841, 2.046], [5.762, 5.762, 3.411], [3.841, 5.762, 4.775], [3.841, 3.841, 6.139], [5.762, 3.841, 7.504], [5.762, 5.762, 8.868], [3.841, 5.762, 10.232]]}, "structure_after_relaxing": {"cell_A": [[7.682, 0.0, 0.0], [0.0, 7.682, 0.0], [0.0, 0.0, 10.907]], "symbols": ["Si", "Si", "Si", "Si", "Si", "Si", "Si", "Si", "Si", "Si", "Si", "Si", "Si", "Si", "Si", "Si", "Si", "Si", "Si", "Si", "Si", "Ge", "Si", "Si", "Si", "Si", "Si", "Si", "Si", "Si", "Si", "Ge"], "positions_A": [[-0.0, 0.001, 0.68], [1.917, 0.004, 2.049], [1.917, 1.924, 3.408], [0.003, 1.924, 4.767], [0.023, 0.004, 6.111], [1.917, 0.003, 7.493], [1.92, 1.921, 8.862], [0.003, 1.924, 10.229], [0.004, 3.84, 0.685], [1.917, 3.838, 2.049], [1.921, 5.758, 3.403], [0.003, 5.758, 4.766], [0.001, 3.837, 6.131], [1.917, 3.838, 7.494], [1.898, 5.761, 8.842], [0.004, 5.758, 10.229], [3.841, 0.023, 0.701], [5.765, 0.004, 2.05], [5.765, 1.92, 3.414], [3.837, 1.924, 4.768], [3.817, -0.0, 6.116], [5.765, 0.003, 7.493], [5.762, 1.943, 8.881], [3.838, 1.924, 10.23], [3.838, 3.818, 0.706], [5.765, 3.838, 2.05], [5.761, 5.762, 3.408], [3.837, 5.758, 4.767], [3.84, 3.841, 6.136], [5.765, 3.837, 7.495], [5.785, 5.738, 8.862], [3.838, 5.758, 10.23]]}}, "second_layer": {"material": "Si0.5Ge0.4375Sn0.0625", "cell": "one special quasirandom structure of 32 atoms", "unstrained_a_by_Vegards_law_A": 5.596, "mean_strain_in_plane_percent": -2.93, "strain_along_growth_axis_percent": 1.96, "mean_tensile_stress_in_plane_GPa": -4.8, "mean_bond_lengths_A": {"Ge–Ge": 2.424, "Ge–Sn": 2.55, "Si–Ge": 2.372, "Si–Si": 2.342, "Si–Sn": 2.511}, "band_gap_eV": {"HSE06": 0.669, "HSE06 with spin–orbit coupling": 0.596}, "HSE06_valleys_above_conduction_edge_eV": {"Δ": [0.0, 0.0, 0.4], "X": [0.12, 0.13, 0.49], "L": [0.6, 0.59, 0.58, 0.64], "Γ": [1.78]}, "splitting_of_top_two_valence_bands_from_its_parents_under_this_strain_eV": 0.118, "small_cells_own_highest_level_above_the_valence_edge_eV": 0.031, "structure_before_relaxing": {"cell_A": [[7.682, 0.0, 0.0], [0.0, 7.682, 0.0], [0.0, 0.0, 11.509]], "symbols": ["Ge", "Sn", "Si", "Si", "Ge", "Ge", "Si", "Si", "Ge", "Si", "Si", "Ge", "Si", "Ge", "Ge", "Ge", "Ge", "Si", "Si", "Si", "Si", "Sn", "Ge", "Si", "Si", "Si", "Ge", "Ge", "Si", "Ge", "Si", "Ge"], "positions_A": [[0.0, 0.0, 0.719], [1.92, 0.0, 2.158], [1.92, 1.92, 3.597], [0.0, 1.92, 5.035], [0.0, 0.0, 6.474], [1.92, 0.0, 7.913], [1.92, 1.92, 9.351], [0.0, 1.92, 10.79], [0.0, 3.841, 0.719], [1.92, 3.841, 2.158], [1.92, 5.762, 3.597], [0.0, 5.762, 5.035], [0.0, 3.841, 6.474], [1.92, 3.841, 7.913], [1.92, 5.762, 9.351], [0.0, 5.762, 10.79], [3.841, 0.0, 0.719], [5.762, 0.0, 2.158], [5.762, 1.92, 3.597], [3.841, 1.92, 5.035], [3.841, 0.0, 6.474], [5.762, 0.0, 7.913], [5.762, 1.92, 9.351], [3.841, 1.92, 10.79], [3.841, 3.841, 0.719], [5.762, 3.841, 2.158], [5.762, 5.762, 3.597], [3.841, 5.762, 5.035], [3.841, 3.841, 6.474], [5.762, 3.841, 7.913], [5.762, 5.762, 9.351], [3.841, 5.762, 10.79]]}, "structure_after_relaxing": {"cell_A": [[7.682, 0.0, 0.0], [0.0, 7.682, 0.0], [0.0, 0.0, 11.411]], "symbols": ["Ge", "Sn", "Si", "Si", "Ge", "Ge", "Si", "Si", "Ge", "Si", "Si", "Ge", "Si", "Ge", "Ge", "Ge", "Ge", "Si", "Si", "Si", "Si", "Sn", "Ge", "Si", "Si", "Si", "Ge", "Ge", "Si", "Ge", "Si", "Ge"], "positions_A": [[-0.102, 0.032, 0.642], [1.918, 0.013, 2.195], [1.927, 2.062, 3.663], [-0.014, 1.984, 4.955], [0.085, 0.036, 6.306], [1.952, 0.05, 7.834], [1.928, 1.934, 9.304], [0.03, 1.957, 10.691], [0.023, 3.802, 0.776], [1.951, 3.827, 2.169], [1.928, 5.625, 3.608], [0.016, 5.694, 4.977], [-0.02, 3.805, 6.418], [1.92, 3.796, 7.811], [1.928, 5.754, 9.248], [-0.021, 5.718, 10.697], [3.94, 0.031, 0.643], [5.759, 0.046, 2.146], [5.753, 1.93, 3.565], [3.852, 1.957, 4.981], [3.757, 0.035, 6.306], [5.737, -0.004, 7.849], [5.757, 2.038, 9.376], [3.812, 1.981, 10.716], [3.822, 3.803, 0.772], [5.735, 3.799, 2.137], [5.752, 5.758, 3.51], [3.822, 5.725, 5.005], [3.859, 3.807, 6.418], [5.761, 3.85, 7.819], [5.754, 5.647, 9.319], [3.861, 5.691, 10.724]]}}, "superlattice_before_relaxing": {"cell_A": [[7.682, 0.0, 0.0], [0.0, 7.682, 0.0], [0.0, 0.0, 33.477]], "symbols": ["Si", "Si", "Si", "Si", "Si", "Si", "Si", "Si", "Si", "Si", "Si", "Si", "Si", "Si", "Si", "Si", "Si", "Si", "Si", "Si", "Si", "Ge", "Si", "Si", "Si", "Si", "Si", "Si", "Si", "Si", "Si", "Ge", "Si", "Si", "Si", "Si", "Si", "Si", "Si", "Si", "Si", "Si", "Si", "Si", "Si", "Si", "Si", "Si", "Ge", "Sn", "Si", "Si", "Ge", "Ge", "Si", "Si", "Ge", "Si", "Si", "Ge", "Si", "Ge", "Ge", "Ge", "Ge", "Si", "Si", "Si", "Si", "Sn", "Ge", "Si", "Si", "Si", "Ge", "Ge", "Si", "Ge", "Si", "Ge", "Ge", "Sn", "Si", "Si", "Ge", "Si", "Si", "Ge", "Ge", "Si", "Si", "Si", "Si", "Si", "Ge", "Ge"], "positions_A": [[7.682, 0.001, 0.68], [1.917, 0.004, 2.049], [1.917, 1.924, 3.408], [0.003, 1.924, 4.767], [0.023, 0.004, 6.111], [1.917, 0.003, 7.493], [1.92, 1.921, 8.862], [0.003, 1.924, 10.229], [0.004, 3.84, 0.685], [1.917, 3.838, 2.049], [1.921, 5.758, 3.403], [0.003, 5.758, 4.766], [0.001, 3.837, 6.131], [1.917, 3.838, 7.494], [1.898, 5.761, 8.842], [0.004, 5.758, 10.229], [3.841, 0.023, 0.701], [5.765, 0.004, 2.05], [5.765, 1.92, 3.414], [3.837, 1.924, 4.768], [3.817, 7.682, 6.116], [5.765, 0.003, 7.493], [5.762, 1.943, 8.881], [3.838, 1.924, 10.23], [3.838, 3.818, 0.706], [5.765, 3.838, 2.05], [5.761, 5.762, 3.408], [3.837, 5.758, 4.767], [3.84, 3.841, 6.136], [5.765, 3.837, 7.495], [5.785, 5.738, 8.862], [3.838, 5.758, 10.23], [7.682, 0.001, 11.587], [1.917, 0.004, 12.956], [1.917, 1.924, 14.315], [0.003, 1.924, 15.674], [0.004, 3.84, 11.592], [1.917, 3.838, 12.956], [1.921, 5.758, 14.309], [0.003, 5.758, 15.673], [3.841, 0.023, 11.607], [5.765, 0.004, 12.956], [5.765, 1.92, 14.321], [3.837, 1.924, 15.674], [3.838, 3.818, 11.612], [5.765, 3.838, 12.957], [5.761, 5.762, 14.315], [3.837, 5.758, 15.674], [7.58, 0.032, 17.002], [1.918, 0.013, 18.555], [1.927, 2.062, 20.023], [7.668, 1.984, 21.315], [0.085, 0.036, 22.665], [1.952, 0.05, 24.194], [1.928, 1.934, 25.664], [0.03, 1.957, 27.051], [0.023, 3.802, 17.136], [1.951, 3.827, 18.529], [1.928, 5.625, 19.967], [0.016, 5.694, 21.337], [7.662, 3.805, 22.778], [1.92, 3.796, 24.171], [1.928, 5.754, 25.608], [7.661, 5.718, 27.057], [3.94, 0.031, 17.003], [5.759, 0.046, 18.506], [5.753, 1.93, 19.925], [3.852, 1.957, 21.34], [3.757, 0.035, 22.666], [5.737, 7.678, 24.209], [5.757, 2.038, 25.736], [3.812, 1.981, 27.076], [3.822, 3.803, 17.132], [5.735, 3.799, 18.497], [5.752, 5.758, 19.87], [3.822, 5.725, 21.364], [3.859, 3.807, 22.778], [5.761, 3.85, 24.179], [5.754, 5.647, 25.679], [3.861, 5.691, 27.084], [7.58, 0.032, 28.413], [1.918, 0.013, 29.966], [1.927, 2.062, 31.434], [7.668, 1.984, 32.726], [0.023, 3.802, 28.547], [1.951, 3.827, 29.94], [1.928, 5.625, 31.379], [0.016, 5.694, 32.748], [3.94, 0.031, 28.414], [5.759, 0.046, 29.917], [5.753, 1.93, 31.336], [3.852, 1.957, 32.752], [3.822, 3.803, 28.543], [5.735, 3.799, 29.908], [5.752, 5.758, 31.281], [3.822, 5.725, 32.776]]}, "superlattice_after_relaxing": {"cell_A": [[7.682, 0.0, 0.0], [0.0, 7.682, 0.0], [0.0, 0.0, 33.477]], "symbols": ["Si", "Si", "Si", "Si", "Si", "Si", "Si", "Si", "Si", "Si", "Si", "Si", "Si", "Si", "Si", "Si", "Si", "Si", "Si", "Si", "Si", "Ge", "Si", "Si", "Si", "Si", "Si", "Si", "Si", "Si", "Si", "Ge", "Si", "Si", "Si", "Si", "Si", "Si", "Si", "Si", "Si", "Si", "Si", "Si", "Si", "Si", "Si", "Si", "Ge", "Sn", "Si", "Si", "Ge", "Ge", "Si", "Si", "Ge", "Si", "Si", "Ge", "Si", "Ge", "Ge", "Ge", "Ge", "Si", "Si", "Si", "Si", "Sn", "Ge", "Si", "Si", "Si", "Ge", "Ge", "Si", "Ge", "Si", "Ge", "Ge", "Sn", "Si", "Si", "Ge", "Si", "Si", "Ge", "Ge", "Si", "Si", "Si", "Si", "Si", "Ge", "Ge"], "positions_A": [[7.679, 0.024, 0.655], [1.919, 0.01, 2.021], [1.922, 1.924, 3.392], [0.008, 1.92, 4.755], [0.027, 0.002, 6.1], [1.915, 0.003, 7.484], [1.918, 1.918, 8.851], [0.008, 1.92, 10.226], [-0.035, 3.809, 0.703], [1.922, 3.828, 2.016], [1.92, 5.756, 3.371], [0.009, 5.761, 4.751], [0.001, 3.838, 6.117], [1.916, 3.838, 7.485], [1.895, 5.765, 8.831], [0.008, 5.764, 10.224], [3.845, 0.025, 0.666], [5.764, 0.006, 2.028], [5.76, 1.907, 3.418], [3.833, 1.919, 4.765], [3.812, 7.679, 6.109], [5.765, 0.002, 7.484], [5.762, 1.943, 8.878], [3.831, 1.921, 10.225], [3.876, 3.81, 0.702], [5.761, 3.833, 2.084], [5.762, 5.773, 3.405], [3.831, 5.761, 4.752], [3.839, 3.843, 6.125], [5.766, 3.838, 7.486], [5.786, 5.739, 8.858], [3.832, 5.763, 10.221], [7.683, 0.0, 11.596], [1.92, 0.002, 12.972], [1.917, 1.925, 14.334], [-0.021, 1.946, 15.658], [0.017, 3.844, 11.578], [1.915, 3.842, 12.971], [1.923, 5.761, 14.343], [-0.026, 5.742, 15.667], [3.838, 0.024, 11.61], [5.761, 0.004, 12.963], [5.763, 1.954, 14.289], [3.86, 1.966, 15.665], [3.822, 3.82, 11.599], [5.764, 3.841, 12.906], [5.757, 5.732, 14.29], [3.864, 5.722, 15.685], [7.571, 0.009, 17.014], [1.918, 0.016, 18.558], [1.927, 2.078, 20.005], [7.67, 1.992, 21.307], [0.087, 0.04, 22.664], [1.953, 0.054, 24.199], [1.93, 1.936, 25.673], [0.035, 1.959, 27.062], [-0.008, 3.837, 17.111], [1.953, 3.832, 18.485], [1.931, 5.614, 19.956], [0.023, 5.692, 21.339], [7.663, 3.804, 22.781], [1.92, 3.793, 24.176], [1.929, 5.753, 25.612], [7.665, 5.711, 27.067], [3.946, 0.013, 17.012], [5.757, 0.036, 18.521], [5.751, 1.936, 19.919], [3.849, 1.962, 21.334], [3.754, 0.039, 22.666], [5.736, 7.677, 24.216], [5.756, 2.041, 25.749], [3.808, 1.986, 27.091], [3.85, 3.834, 17.094], [5.73, 3.816, 18.502], [5.75, 5.759, 19.89], [3.814, 5.722, 21.372], [3.858, 3.804, 22.783], [5.761, 3.848, 24.185], [5.754, 5.641, 25.69], [3.858, 5.682, 27.098], [7.582, 0.031, 28.416], [1.92, 0.007, 29.972], [1.925, 2.027, 31.48], [7.653, 1.94, 32.767], [0.038, 3.798, 28.57], [1.949, 3.822, 30.003], [1.926, 5.645, 31.427], [-0.011, 5.734, 32.776], [3.939, 0.031, 28.418], [5.761, 0.048, 29.914], [5.759, 1.922, 31.345], [3.872, 1.935, 32.774], [3.813, 3.799, 28.576], [5.742, 3.791, 29.918], [5.758, 5.76, 31.27], [3.854, 5.741, 32.785]]}, "run_times": ["r²SCAN+rVV10 relaxation of a strained layer in VASP, 2 runs (32 atoms): 777 to 1,255 s each on 16 vCPUs (AMD EPYC).", "r²SCAN and HSE06 levels of a strained layer in VASP, 2 runs (32 atoms): 437 to 1,596 s each on 16 vCPUs (AMD EPYC, Intel Xeon).", "r²SCAN levels of a strained layer, without and with spin–orbit coupling, in VASP, 2 runs (32 atoms): 232 to 493 s each on 16 vCPUs (AMD EPYC, Intel Xeon).", "r²SCAN relaxation of the superlattice in VASP (96 atoms): 604 s on 60 vCPUs (AMD EPYC)."]}